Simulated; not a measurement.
{"formula": "Sr2Ca2Bi2Se", "space_group": "I4/mmm", "property": "spin–orbit splittings at the band edges", "method": {"name": "r²SCAN with spin–orbit coupling", "program": "dft", "known_error": "In our tests on 11 semiconductors with no atom heavier than tellurium, r²SCAN's split-off energies were typically 5% under the measured ones (in Carrier and Wei, arXiv:cond-mat/0403409), while its gaps are usually too narrow, and its spin splittings have had only one test against measurement (Sakano et al., arXiv:1205.3005)."}, "notes": ["The bands, and so the gap, were made self-consistent with spin–orbit coupling, with no atom moved.", "The crystal has an inversion, which with time reversal keeps every level twofold, so no band's spins are split.", "The remaining notes are on the crystal's structure and ground state.", "The ground state's two gaps alone don't show whether spin–orbit coupling has inverted the bands.", "Without spin–orbit coupling, the gap in r²SCAN+rVV10 of a compound of Pb, Bi or Po can be far wider than the real one, as it is in PbTe and Bi₂Te₃.", "With spin–orbit coupling a gap in r²SCAN+rVV10 is usually too narrow, unless the bands are inverted, so it needn't be nearer the real one than the gap without."], "caution": "Some of these results are doubtful; see the notes after them.", "values": {"r²SCAN_gap_without_the_coupling_eV": 0.99, "r²SCAN_gap_with_the_coupling_eV": 0.58, "valence_top_at": "Γ", "conduction_bottom_at": "Γ", "valence_spin_splitting_meV": 0, "valence_spin_splitting_coefficient_α_eV_Å": 0, "conduction_spin_splitting_meV": 0, "conduction_spin_splitting_coefficient_α_eV_Å": 0}, "structure": {"cell": {"a": 5.328, "c": 17.425}, "sites": [["Sr", "4e", 0, 0, 0.1771], ["Ca", "4c", 0, 0.5, 0], ["Bi", "4e", 0, 0, 0.3696], ["Se", "2a", 0, 0, 0]], "relaxed_in": "r²SCAN+rVV10", "starting_structure": "a calculated one from the Alexandria database"}, "ground_state": {"method": "r²SCAN+rVV10", "program": "dft", "energy_above_hull_meV_per_atom": 77, "magnetic_order": "none"}, "notes_on_the_results": {"notes": ["In so narrow a gap the coupling may have inverted the bands, which this calculation doesn't check.", "Without the coupling, the valence edge at Γ has three levels within 182 meV. With it, the second pair of levels there lies 141 meV lower than the first, and the third 945 meV lower. The closest fit to one threefold level has a split-off energy of 863 meV. That doesn't count as a value, since without the coupling another level lies 770 meV lower, and the coupling here may be strong enough to mingle the two.", "Without the coupling, the conduction edge isn't a threefold level that lies clear of the other bands, so it gets no split-off energy."]}, "run_times": {"this_property": ["r²SCAN single point, 2 runs (7 atoms): 10 s (147 k-points) and 11 s (36 k-points) on 4 vCPUs (Intel Xeon).", "r²SCAN single point with band energies, 2 runs (7 atoms, 100 k-points): 18 s (bands at 6 k-points) and 19 s (bands at 60 k-points) on 4 vCPUs (Intel Xeon).", "r²SCAN+SOC single point with band energies (7 atoms, 75 k-points, with a search for the band edges over many further k-points): 19 s on 16 vCPUs (Intel Xeon).", "Together these used 8.9 vCPU-minutes."]}}